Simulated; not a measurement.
{"formula": "Sr2ScAlSe5", "space_group": "Cmc2_1", "property": "piezoelectric response", "method": {"name": "r²SCAN+rVV10, from the Berry phases and stresses of strained cells, the Born charges and the vibrations at Γ, at 0 K, with the response to a field in r²SCAN", "program": "dft", "known_error": "In our tests of r²SCAN on three crystals like wurtzite, d₃₃ was 2 to 20% from the measured one, and a soft crystal's coefficients, or those whose electrons' and atoms' parts largely cancel, can be much further off."}, "notes": ["The coefficients are the independent ones of one domain, in Voigt's notation, with x along a and y in the plane of a and b. e is for a held strain, and d for a free crystal. Both change sign in the inverted crystal.", "The remaining notes are on the crystal's structure and ground state.", "The gap in r²SCAN+rVV10 is typically 20 to 30% too narrow, by our tests."], "values": {"largest_longitudinal_e_C_per_m2": 0.13, "largest_longitudinal_d_pC_per_N": 2.8, "largest_shear_d_pC_per_N": 6.9, "size_of_hydrostatic_d_pC_per_N": 3.1, "largest_longitudinal_g_mV_m_per_N": 23.4, "largest_thickness_coupling_k2_percent": 0.2, "largest_shear_thickness_coupling_k2_percent": 0.6, "largest_clamped_film_e31f_C_per_m2": 0.29, "largest_harvesting_figure_GPa": 0.68, "e_C_per_m2": {"e15": 0.13, "e24": 0.01, "e31": 0.05, "e32": 0.3, "e33": 0.02}, "d_pC_per_N": {"d15": 3.3, "d24": 0.3, "d31": -0.2, "d32": 6.1, "d33": -2.8}, "elastic_constants_GPa": {"C11": 109, "C12": 26.0, "C13": 31.4, "C22": 66.5, "C23": 36.3, "C33": 67.6, "C44": 22.7, "C55": 38.7, "C66": 30.8}}, "structure": {"cell": {"a": 4.011, "b": 18.036, "c": 12.73}, "sites": [["Sr", "4a", 0, 0.1182, 0], ["Sr", "4a", 0, 0.1286, 0.362], ["Sc", "4a", 0, 0.2091, 0.6562], ["Al", "4a", 0, 0.4389, 0.2502], ["Se", "4a", 0, 0.0487, 0.6433], ["Se", "4a", 0, 0.2924, 0.0167], ["Se", "4a", 0, 0.311, 0.3075], ["Se", "4a", 0, 0.3525, 0.6781], ["Se", "4a", 0, 0.5011, 0.4104]], "relaxed_in": "r²SCAN+rVV10", "starting_structure": "a calculated one from the Alexandria database"}, "ground_state": {"method": "r²SCAN+rVV10", "program": "dft", "energy_above_hull_meV_per_atom": 7, "magnetic_order": "none"}, "notes_on_the_results": {"notes": ["The longitudinal e is largest in size along (x, y, z) = (0.00, 0.80, 0.60), at +0.13 C/m². Of that, −0.14 comes from the electrons with the atoms held, and +0.27 from the atoms' shifts.", "A plate's most nearly longitudinal thickness vibration has a coupling k² of up to 0.2%, with the plate's normal along (x, y, z) = (0.00, 0.79, 0.61). Along it, the static permittivity with the cell held is 13.3, and the stiffness against stretching is 74 GPa. A shear thickness vibration's k² is up to 0.6%, with the normal along (x, y, z) = (0.00, 0.62, 0.78). Its motion is along (x, y, z) = (0.00, 0.77, −0.64), with an e of 0.10 C/m² in size and a stiffness at zero field of 15.7 GPa. The static permittivity along that normal is 13.4.", "In a film that its substrate holds in the plane, the transverse coefficient e₃₁,f, which is the charge on its faces for a stretch in the plane, is up to 0.29 C/m² in size, with the film's normal along c. With that normal, e₃₁,f is +0.29 C/m² for a stretch along (x, y, z) = (0.00, 1.00, 0.00), against +0.04 for one across that. Of the +0.29, −0.06 comes from the electrons with the atoms held, and +0.35 from the atoms' shifts, to which the vibration at 76 cm⁻¹ (64% Se and 31% Sr, by kinetic energy) gives +0.25. The harvesting figure e₃₁,f²/ε is up to 0.68 GPa, with the normal along c, where the film's relative permittivity is 13.5.", "In size, the largest longitudinal d is 2.8 pC/N, along c. The largest voltage coefficient g of a plate with electrodes on its faces, which is d over the free crystal's permittivity, both along its normal, is 23.4 mV m/N, along c. The largest shear coefficient of any cut is 6.9 pC/N in size, with the field along (x, y, z) = (0.00, 0.57, 0.82), and the shear in a plane that contains the field. The hydrostatic coefficient, which is the polarisation that an equal pressure on all sides gives, is 3.1 pC/N in size. The least principal strain coefficient for a field along the polar axis is too unsure to count as a result, since a small error in the forces would change it by more than a quarter. The smaller entries of d are as uncertain, though the largest is firm.", "Those oversensitive figures came out as follows: the least principal strain coefficient −2.8 pC/N."]}, "run_times": {"this_property": ["r²SCAN+rVV10 finite-difference Γ-point phonons with their ground state (18 atoms, 40 k-points): 4.2 min on 16 vCPUs (Intel Xeon).", "r²SCAN DFPT permittivity and Born charges with their ground state (18 atoms, 40 k-points, further k-points of its own for the field's response): 33 s on 16 vCPUs (AMD EPYC).", "r²SCAN+rVV10 single point with Berry-phase polarisation, 7 runs (18 atoms, 192 k-points): 26 to 84 s each on 16 vCPUs, summing to 6.1 min.", "Together these used 2.9 vCPU-hours."]}}